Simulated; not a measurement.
{"formula": "AgZn3InS5", "space_group": "P1", "property": "second-order optical susceptibility", "method": {"name": "r²SCAN perturbation theory to third order, for the electrons at low frequency with the ions held", "program": "The DFT code, with our own scripts for the figures over directions", "known_error": "In our tests on 17 crystals with gaps over 1.5 eV in r²SCAN, a main entry was typically 15% from the one measured with infrared light and at worst 3 times it, in NaNO₂, and small entries were far rougher."}, "notes": ["The response has local fields but no excitons, and keeps r²SCAN's own gap, which is about 1.7 eV on its k-mesh, though a mesh can miss the band edges.", "d is half of χ⁽²⁾, in Voigt's notation with x along a, y along b and z normal to both. Symmetry, and Kleinman's at low frequency, gives the entries that aren't listed, and all change sign in the inverted crystal.", "A powder's d is Kurtz and Perry's root mean square over orientations, which ignores phase matching. The largest d is a size, without its sign.", "Miller's ratio is the powder's d over the cube of the mean linear susceptibility.", "The remaining notes are on the crystal's structure and ground state.", "r²SCAN puts Cu's and Ag's filled d levels too high, so such a compound's gap is typically 0.6 to 1.1 eV too narrow, and can close."], "structure": {"cell": {"a": 6.433, "b": 6.788, "c": 10.397, "alpha": 70.84, "beta": 89.95, "gamma": 89.91}, "sites": [["Ag", "1a", 0, 0, 0], ["Ag", "1a", 0.498, 0.5224, 0.6046], ["Zn", "1a", 0.0013, 0.1942, 0.5921], ["Zn", "1a", 0.4951, 0.9396, 0.7926], ["Zn", "1a", 0.4966, 0.3366, 0.0077], ["Zn", "1a", 0.496, 0.1272, 0.4069], ["Zn", "1a", 0.9893, 0.3921, 0.2111], ["Zn", "1a", 0.9945, 0.8012, 0.4052], ["In", "1a", 0.4966, 0.7371, 0.1987], ["In", "1a", 0.9962, 0.603, 0.803], ["S", "1a", 0.3585, 0.8151, 0.3969], ["S", "1a", 0.3602, 0.1768, 0.5982], ["S", "1a", 0.3605, 0.3867, 0.2072], ["S", "1a", 0.3802, 0.6019, 0.8181], ["S", "1a", 0.3932, 0.0177, 0.9891], ["S", "1a", 0.8579, 0.9498, 0.785], ["S", "1a", 0.8591, 0.3456, 0.0143], ["S", "1a", 0.8622, 0.1266, 0.4004], ["S", "1a", 0.8807, 0.7168, 0.2165], ["S", "1a", 0.8926, 0.5239, 0.596]], "relaxed_in": "r²SCAN", "starting_structure": "a calculated one from the Materials Project"}, "values": {"powder_d_pm_per_V": 6.77, "largest_d_with_pump_and_harmonic_polarised_alike_pm_per_V": 14.1, "light_polarised_for_that_d": "at θ = 86° from z and φ = 0° from x", "d_pm_per_V": {"d11": 13.9, "d13": -5.7, "d12": -4.68, "d32": 1.71, "d31": 1.67, "d33": -0.57, "d23": 0.35, "d22": 0.33, "d14": 0.1, "d16": 0.08}, "refractive_indices_for_light_polarised": {"at θ = 64° from z and φ = −86° from x": 2.396, "at θ = 27° from z and φ = 113° from x": 2.399, "at θ = 83° from z and φ = 8° from x": 2.417}, "miller_ratio_pm_per_V": 0.062}, "ground_state": {"method": "r²SCAN", "program": "dft", "energy_above_hull_meV_per_atom": 15, "magnetic_order": "none"}, "run_times": {"this_property": ["r²SCAN DFPT Raman tensors and χ⁽²⁾ with their ground state (20 atoms, 48 k-points, 168-point k-mesh for the density and further k-points of its own for the field's response): 33 min on 16 vCPUs (AMD EPYC)."]}}